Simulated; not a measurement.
{"formula": "PdF4", "space_group": "Fdd2", "property": "Pockels effect", "method": {"name": "r²SCAN perturbation theory for χ⁽²⁾, the Raman tensors, the Born charges and the vibrations at Γ, in a clamped cell at 0 K and at low optical frequency", "program": "The DFT code, with our own scripts for combining those by Veithen, Gonze and Ghosez's formula", "known_error": "In our tests on three crystals whose gaps in r²SCAN are under 1.5 eV, CdSe's r was 0.9 times the measured one, GaAs's 1.4 times, and CuCl's had the wrong sign."}, "notes": ["r is in Voigt's notation, with x, y and z along a, b and c. Symmetry gives the entries that aren't listed, and all change sign in the inverted crystal.", "Each largest value is over all polarisations of the light and directions of the field. The field's sense, which isn't given, is the one that makes r positive, and its parts' signs follow that.", "A field E changes the refractive index n by −n³rE/2.", "A direction in square brackets is a lattice vector's.", "The remaining notes are on the crystal's structure and ground state.", "In our tests on compounds of Rh, Ir, Pd, Pt or Au with oxygen or a halogen, the gap in r²SCAN was typically 30 to 50% narrower than HSE06's, which may itself be too wide."], "values": {"largest_r_pm_per_V": 5.91, "largest_n3r_pm_per_V": 46.6, "largest_n3r_over_the_permittivity_along_the_field_pm_per_V": 11.3, "of_the_largest_r": {"light_polarised": "at θ = 50° from z and φ = 0° from x", "field": "at θ = 69° from z and φ = 0° from x", "electrons_part_pm_per_V": 7.29, "ions_part_pm_per_V": -1.38, "clamped_permittivity_along_the_field": 5.26, "vibrations_that_give_most": [{"frequency_cm-1": 662, "part_pm_per_V": -0.54, "kinetic_energy": "82% on F and 18% on Pd"}, {"frequency_cm-1": 539, "part_pm_per_V": -0.4, "kinetic_energy": "79% on F and 21% on Pd"}, {"frequency_cm-1": 669, "part_pm_per_V": -0.28, "kinetic_energy": "81% on F and 19% on Pd"}]}, "of_the_largest_n3r": {"light_polarised": "at θ = 61° from z and φ = 0° from x", "field": "along [101]", "refractive_index": 2.018, "r_pm_per_V": 5.67, "electrons_part_pm_per_V": 6.91, "ions_part_pm_per_V": -1.24, "vibrations_that_give_most": [{"frequency_cm-1": 536, "part_pm_per_V": -0.46, "kinetic_energy": "98% on F"}, {"frequency_cm-1": 662, "part_pm_per_V": -0.41, "kinetic_energy": "82% on F and 18% on Pd"}]}, "of_the_largest_n3r_over_the_permittivity": {"light_polarised": "along a", "field": "along c", "refractive_index": 2.101, "r_pm_per_V": 4.42, "electrons_part_pm_per_V": 5.02, "ions_part_pm_per_V": -0.6, "clamped_permittivity_along_the_field": 3.63, "vibrations_that_give_most": [{"frequency_cm-1": 536, "part_pm_per_V": -0.94, "kinetic_energy": "98% on F"}, {"frequency_cm-1": 669, "part_pm_per_V": -0.68, "kinetic_energy": "81% on F and 19% on Pd"}]}, "r_pm_per_V": {"r51": 5.63, "r13": 4.42, "r42": 3.89, "r23": 3.2, "r33": -1.34}, "electrons_parts_pm_per_V": {"r51": 6.84, "r13": 5.02, "r42": 5.07, "r23": 3.69, "r33": -0.33}, "ions_parts_pm_per_V": {"r51": -1.21, "r13": -0.6, "r42": -1.17, "r23": -0.49, "r33": -1.0}, "refractive_indices_for_light_polarised": {"along a": 2.101, "along b": 2.111, "along c": 1.801}}, "structure": {"cell": {"a": 9.16, "b": 9.426, "c": 5.794}, "sites": [["Pd", "8a", 0, 0, 0], ["F", "16b", 0.1132, 0.0895, 0.7807], ["F", "16b", 0.1144, 0.0915, 0.2589]], "relaxed_in": "r²SCAN", "starting_structure": "a measured one from the Crystallography Open Database"}, "ground_state": {"method": "r²SCAN", "program": "dft", "energy_above_hull_meV_per_atom": 0, "magnetic_order": "none"}, "notes_on_the_results": {"notes": ["The electrons' response keeps r²SCAN's own gap, which is about 1.3 eV on its k-mesh, though a mesh can miss the band edges. The cell is clamped, as above its acoustic resonances, so the part that a piezoelectric strain adds is left out."]}, "run_times": {"this_property": ["r²SCAN DFPT Raman tensors and χ⁽²⁾ with their ground state (10 atoms, 5×5×5 k-mesh, further k-points of its own for the field's response): 54 s on 16 vCPUs (AMD EPYC).", "r²SCAN DFPT Γ-point phonons, permittivity and Born charges with their ground state (10 atoms, 6×6×6 k-mesh, further k-points of its own for the field's response): 29 s on 16 vCPUs (AMD EPYC).", "Together these used 22 vCPU-minutes."]}}